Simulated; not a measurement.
{"formula": "K2Pt(CN)4Br2", "space_group": "P2_1/c", "property": "electric field gradients and quadrupole couplings", "method": {"name": "r²SCAN", "program": "dft", "known_error": "In our tests on 74 crystals, 83 quadrupole couplings of various elements lay typically 10% from the measured ones, and within 25% four times in five, though small ones can be far off."}, "notes": ["The gradients are for atoms at rest. Vzz is the tensor's principal value of largest size. A coupling is the size of eQVzz/h, for the isotope's tabulated quadrupole moment Q (Stone, IAEA, INDC(NDS)-0833, 2021). A site's number counts its element's sites in the structure's order.", "Spin–orbit coupling is left out, which can move the gradients at and beside Pt. In our tests it moved some heavy elements' by next to nothing, and Bi's in Bi₂Se₃ by over half.", "The remaining notes are on the crystal's structure and ground state.", "In our tests on compounds of Rh, Ir, Pd, Pt or Au with oxygen or a halogen, the gap in r²SCAN was typically 30 to 50% narrower than HSE06's, which may itself be too wide."], "structure": {"cell": {"a": 7.207, "b": 8.979, "c": 8.679, "beta": 106.76}, "sites": [["K", "4e", 0.4986, 0.2239, 0.6225], ["Pt", "2a", 0, 0, 0], ["C", "4e", 0.1959, 0.0468, 0.2099], ["C", "4e", 0.204, 0.0382, 0.8892], ["N", "4e", 0.3167, 0.073, 0.3275], ["N", "4e", 0.3284, 0.0606, 0.8324], ["Br", "4e", 0.1036, 0.7322, 0.0334]], "relaxed_in": "r²SCAN", "starting_structure": "a measured one from the Crystallography Open Database"}, "values": {"sites": {"K": {"Vzz_1e21_V_per_m2": 1.09, "asymmetry": 0.18, "isotope": "39K", "quadrupole_coupling_size_MHz": 1.58, "highest_NQR_line_MHz": 0.797}, "Pt": {"Vzz_1e21_V_per_m2": null}, "C1": {"Vzz_1e21_V_per_m2": -4.75, "asymmetry": 0.03}, "C2": {"Vzz_1e21_V_per_m2": -4.67, "asymmetry": 0.03}, "N1": {"Vzz_1e21_V_per_m2": -7.59, "asymmetry": 0.05, "isotope": "14N", "quadrupole_coupling_size_MHz": 3.75, "highest_NQR_line_MHz": 2.87}, "N2": {"Vzz_1e21_V_per_m2": -7.7, "asymmetry": 0.05, "isotope": "14N", "quadrupole_coupling_size_MHz": 3.81, "highest_NQR_line_MHz": 2.9}, "Br": {"Vzz_1e21_V_per_m2": 69.0, "asymmetry": 0.06, "Vzz_axis": "towards a neighbouring Pt", "isotope": "79Br", "quadrupole_coupling_size_MHz": 515, "highest_NQR_line_MHz": 258}}}, "ground_state": {"method": "r²SCAN", "program": "dft", "energy_above_hull_meV_per_atom": 335, "magnetic_order": "none"}, "notes_on_the_results": {"notes": ["In 10²¹ V/m², Vzz comes out as +53.9 (asymmetry 0.01) at Pt. That isn't given as a value, since it's what is left of large parts that cancel, on which our codes have disagreed.", "Among the atoms of Br, Vzz lies along 2 different directions.", "By Löwdin's projections, Br's p orbital along the axis of Vzz holds 1.40 electrons, and the two across it 1.97 each on average. These counts move charge from anions to cations, so they compare only between sites with like neighbours, and to about 0.03 electron. In our tests such counts followed large changes of a gradient, but not always those of about 10%."]}, "run_times": {"this_property": ["r²SCAN single point with electric field gradients (26 atoms, 72 k-points): 9 s on 16 vCPUs (AMD EPYC).", "r²SCAN single point (26 atoms, 72 k-points): 18 s on 16 vCPUs (AMD EPYC).", "Together these used 7.2 vCPU-minutes."]}}